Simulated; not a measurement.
{"formula": "Sb2Te3", "space_group": "R-3m", "property": "pair of antisites", "of": {"defect": "Sb and Te on each other's sites", "charge": 0}, "method": {"name": "r²SCAN+rVV10 supercell, relaxed in a fixed cell", "program": "dft", "known_error": "It wasn't checked against measurement; in seven tests a larger cell changed it by up to 0.34 eV, and may change it by more where the two atoms aren't neighbours or leave their sites."}, "notes": ["Two nearby atoms of unlike elements, from among Sb and Te, were exchanged in a supercell of 60 atoms that repeats every 12.9 Å, and all atoms were relaxed in the fixed cell.", "Only the neutral defect was calculated, though in a crystal with a gap a charged one may cost less.", "An element's sites are numbered in the order in which the structure lists them.", "The values leave out spin–orbit coupling.", "The remaining notes are on the crystal's structure and ground state.", "The ground state's two gaps alone don't show whether spin–orbit coupling has inverted the bands.", "Without spin–orbit coupling, a narrow gap in r²SCAN+rVV10 of a compound of Sb, Te, Hg or Tl can be too wide as well as too narrow.", "With spin–orbit coupling a gap in r²SCAN+rVV10 is usually too narrow, unless the bands are inverted, so it needn't be nearer the real one than the gap without."], "caution": "The crystal's structure or ground state is in some doubt; see the notes after the results.", "structure": {"cell": {"a": 4.284, "c": 31}, "sites": [["Sb", "6c", 0, 0, 0.3971], ["Te", "3a", 0, 0, 0], ["Te", "6c", 0, 0, 0.2148]], "relaxed_in": "r²SCAN+rVV10", "starting_structure": "a measured one from the Crystallography Open Database"}, "values": {"energy_to_exchange_two_nearby_atoms_eV": 1.0}, "ground_state": {"method": "r²SCAN+rVV10", "program": "dft", "energy_above_hull_meV_per_atom": 0, "magnetic_order": "none"}, "notes_on_the_results": {"notes": ["The cheapest pair is Sb–Te2 (3.00 Å), whose exchange takes 1.00 eV.", "The mean distance to the atoms that were nearest to each site goes from 3.08 to 3.12 Å with Te on Sb's site and from 3.00 to 2.95 Å with Sb on Te2's site.", "The crystal's gap in r²SCAN+rVV10 is 0.29 eV, and the swap leaves no level deep in it, and no free electrons or holes.", "A learned potential (PET-OMat) gave DFT its first guesses, and found no other low minimum by pushing the atoms around this pair, leaving aside any in which it goes back. Also relaxed: Sb–Te1 (3.17 Å), 0.21 eV higher.", "The remaining notes are on the crystal's structure and ground state.", "Learned potentials relaxed some other structures of this formula and put them higher, and DFT didn't calculate them, so one may still be lower."]}, "run_times": {"this_property": ["The learned potential PET-OMat, relaxations of a supercell with an antisite pair (60 atoms, 2 defect positions): 19 s on 16 vCPUs (Intel Xeon).", "r²SCAN+rVV10 relaxation in a fixed cell, 3 runs (60 atoms, 8 k-points): from 5.9 min (4 steps) to 24 min (6 steps) on 16 vCPUs, summing to 51 min.", "r²SCAN+rVV10 single point, 5 runs (60 atoms): from 5.7 min (3×3×3 k-mesh) to 13 min (8 k-points, spin-polarised) on 16 vCPUs (AMD EPYC), summing to 44 min.", "r²SCAN+rVV10 single point, 2 runs (5 atoms): 8 s (96 k-points) and 14 s (324 k-points) on 4 vCPUs (AMD EPYC).", "Together these used 25 vCPU-hours.", "Its runs, timed or not, include those on the perfect crystal."]}}